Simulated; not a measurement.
{"material": "amorphous SiO₂/largely crystalline HfO₂ with an oxide layer of 50% Nd and 50% Sc, at 3.6×10¹⁴ cations/cm²", "family": "thinner and thicker dipole layers between amorphous silica and largely crystalline hafnia", "design": {"dopant": "Sc", "codopant": "Nd", "share": 50, "cations": 4}, "added_cations_1e14_per_cm2": {"Nd": 1.81, "Sc": 1.81}, "method": "Learned potentials made this structure. NEP89 quenched the two films, and PET-MAD relaxed them, and then, with every mass set to 25 u, melted the middle of the stack at 5000 K, held it at 3200 K for 4.5 ps, cooled it to 1400 K in 9 ps and then to 100 K, and relaxed it. r²SCAN in our DFT code at 500 eV (PAW, Γ point, dipole correction) then relaxed it for up to 12 steps, towards 0.12 eV/Å. Atoms tagged 0 stayed where the potentials put them, and those tagged 2 moved as one body. The undoped stacks' and crystalline oxides' values were calculated beforehand in our DFT code, with the same PAW files. A threshold shift is the vacuum step of a blank, which is the same stack with a layer of HfO₂, less this stack's. The learned potential is poor for open 4f shells, so it melted La in place of Nd, and only the DFT relaxation tells the two apart. There Nd is trivalent, with its 4f electrons held in the core, so their levels are left out of the gap. The blank's layer has as many cations as this one. What HSE06 adds to the blank is taken from a blank with eight. No cell was tested for whether bonds still join the silica to the hafnia.", "check_against_measurements": "At this dose the method failed its check. With La, Al and Y, mean shifts from the blank were 0.165 V off, where predicting no shift gives 0.166, though the three came out in the measured order. From the stack with no layer, which wasn't the check's zero, they were 0.05 V off. The measured values were interpolated or scaled from other doses, and the other elements and quantities are unchecked at this one. No measured shift was compared for Nd. Measured with Sc alone, in other stacks: −0.05 V for a whole film of its oxide, with fixed charge taken out (Adachi et al., ECS Transactions 11(4), 157, 2007).", "limits": "There is no silicon channel, gate metal or fixed charge, and the layer was put at the interface by hand. The potentials have no explicit long-range electrostatics. PET-MAD's energies favour large dipoles more than r²SCAN's do, so it probably exaggerates differences between layers. The slab's free faces can set its gap. The melt's height is fixed by an assumed volume for each oxide, which the added thickness mostly repeats.", "note": "This is one small glass. Its step scatters from glass to glass by 0.6 to 1.2 V, depending on the layer, so only the mean of many is a prediction. A state's shares are as our DFT code divides it among the atoms, and another division would give other shares.", "caution": "Some of these results are doubtful; see the notes after them.", "zero_of_the_shifts": "The blank only adds HfO₂ to HfO₂, which should shift nothing, yet its vacuum step lies 0.21 ± 0.05 V from that of the stack with no layer, for an unknown cause. So the zero of these shifts is unsure by about that much, and those from the blank were mostly more negative than the measured ones.", "threshold_shift_of_all_cells_V": {"mean": -0.239, "standard_error": 0.07, "cells": 127, "mean_from_the_stack_with_no_layer": -0.028}, "r2SCAN": {"vacuum_step_hafnia_less_silica_eV": -1.871, "slab_gap_eV": 3.895, "highest_filled_state_shares": {"Si": 0.03, "O": 0.95, "Hf": 0.0, "Sc": 0.0, "Nd": 0.01}, "lowest_empty_state_shares": {"Si": 0.01, "O": 0.43, "Hf": 0.51, "Sc": 0.04, "Nd": 0.0}, "threshold_shift_V": 0.47, "largest_force_left_eV_per_angstrom": 0.102, "dopants": {"Nd": {"effective_coordination_number": 3.91, "oxygen_bond_angstrom": 2.29, "share_of_its_oxygens_on_Si": 1.0, "share_of_its_oxygens_on_Hf": 0.22}, "Sc": {"effective_coordination_number": 5.94, "oxygen_bond_angstrom": 2.158, "share_of_its_oxygens_on_Si": 0.43, "share_of_its_oxygens_on_Hf": 0.86}}, "Si_O_Si_bridges": 41, "oxygens_on_one_Si": 14, "O_O_bonds": 0}, "structure_from_the_learned_potentials": {"cell_angstrom": [10.5, 10.5, 28.0], "elements": "Si O O Si Si Si Si O O Si Si O Si O O O O O O Si O O Si O O O O Si O Si O Si O O O O O O Si O O O Si O Si O Si Si O Si O Si Si O O Si O O O O O O O Si O Si O O O O O O O O O Hf Hf Hf O O O Hf O Hf O Hf O Hf Hf Hf O O O Hf O O Hf Hf O O Hf Hf O O O Hf O O Hf O O Hf O O O O O Hf Hf O O Hf O O Hf O O Hf Hf O O O O O O O O O O O Hf O O O Sc Nd O O O Sc O O Nd O", "tags": "0001100000110101011101100110010111110111010011111000110111100100101010101212122222122221221121121121212111221112112121221122122221112112112111221111111111", "positions_angstrom": [[0.76, 0.581, 6.051], [4.452, 4.374, 8.217], [8.65, 3.185, 6.94], [3.483, 3.959, 12.407], [9.676, 3.828, 10.64], [4.683, 7.5, 6.751], [5.706, 1.906, 6.144], [0.191, 9.733, 6.758], [2.17, 0.05, 5.399], [8.631, 1.666, 6.351], [6.454, 6.88, 10.834], [6.686, 7.815, 12.099], [9.533, 9.768, 7.9], [9.893, 3.094, 16.84], [4.379, 6.017, 6.138], [0.064, 2.58, 11.16], [1.183, 1.844, 6.977], [1.138, 9.536, 11.794], [6.308, 5.365, 11.516], [6.645, 1.844, 13.789], [5.341, 3.475, 5.879], [5.348, 9.7, 9.251], [8.404, 7.086, 15.498], [3.704, 10.429, 7.654], [3.813, 7.754, 8.107], [3.48, 0.303, 12.13], [10.387, 5.178, 11.267], [9.352, 4.511, 7.544], [2.787, 3.875, 6.24], [0.587, 2.617, 12.754], [4.206, 8.718, 5.76], [7.4, 4.476, 12.32], [10.29, 9.931, 9.328], [7.324, 3.259, 16.78], [8.363, 5.473, 13.131], [8.196, 1.54, 14.202], [7.197, 1.58, 5.601], [6.152, 0.998, 12.438], [3.141, 4.459, 9.348], [8.18, 3.608, 11.2], [8.646, 0.603, 7.594], [3.704, 4.144, 10.792], [1.56, 3.396, 7.188], [2.054, 3.38, 8.733], [4.316, 8.434, 9.488], [1.945, 3.524, 12.734], [1.066, 6.305, 10.827], [2.77, 9.377, 11.863], [3.041, 8.952, 10.308], [7.62, 7.162, 7.899], [9.89, 1.242, 5.358], [4.726, 0.668, 8.684], [4.669, 1.304, 11.756], [3.414, 8.403, 12.947], [8.622, 8.436, 7.896], [10.447, 9.094, 10.715], [7.341, 6.839, 9.473], [4.561, 1.462, 10.106], [4.381, 2.638, 12.603], [9.582, 4.357, 9.14], [0.354, 4.46, 6.909], [0.288, 7.571, 10.204], [4.675, 0.869, 5.424], [4.265, 4.461, 6.593], [9.155, 9.316, 11.622], [3.661, 10.243, 6.029], [2.146, 5.766, 9.725], [8.454, 5.859, 7.315], [1.394, 6.589, 12.395], [5.608, 1.663, 7.761], [6.812, 3.503, 13.501], [6.298, 7.531, 7.012], [5.751, 1.594, 15.09], [6.583, 1.573, 22.64], [4.939, 7.203, 10.33], [5.145, 1.572, 21.114], [6.027, 1.543, 17.088], [10.4, 5.067, 21.11], [6.257, 10.32, 20.827], [9.028, 5.066, 22.578], [3.731, 6.827, 20.634], [10.395, 1.571, 21.111], [1.832, 6.813, 17.018], [5.143, 8.573, 21.12], [3.729, 10.325, 20.631], [7.73, 10.32, 22.212], [8.99, 3.311, 20.626], [3.45, 6.825, 18.474], [7.733, 6.819, 22.212], [7.734, 3.316, 22.21], [5.0, 6.788, 16.909], [0.559, 1.211, 13.486], [3.772, 8.577, 22.592], [0.922, 4.977, 17.167], [7.559, 1.604, 18.695], [8.983, 6.821, 20.627], [3.423, 10.296, 18.514], [8.662, 10.322, 18.454], [1.331, 8.572, 22.639], [10.134, 5.116, 18.783], [2.48, 6.821, 22.216], [8.657, 3.254, 18.467], [6.266, 3.32, 20.819], [1.988, 10.326, 16.99], [7.575, 5.145, 18.56], [3.45, 3.288, 18.517], [1.017, 3.319, 20.819], [6.589, 5.068, 22.64], [0.865, 1.488, 17.37], [2.414, 5.051, 18.7], [2.354, 8.548, 18.788], [2.482, 3.319, 22.213], [4.858, 8.545, 18.935], [1.964, 3.238, 16.966], [1.01, 6.821, 20.826], [2.297, 1.554, 18.818], [1.008, 10.322, 20.825], [8.745, 6.842, 18.631], [2.478, 10.322, 22.216], [9.024, 8.571, 22.582], [9.421, 7.323, 16.803], [6.028, 8.726, 17.186], [3.773, 1.572, 22.588], [3.738, 3.318, 20.63], [6.056, 4.969, 17.219], [6.258, 6.822, 20.828], [1.337, 5.069, 22.639], [10.394, 8.572, 21.112], [5.149, 5.069, 21.115], [10.046, 3.626, 13.523], [7.248, 10.375, 16.974], [10.072, 8.546, 19.002], [8.98, 10.322, 20.625], [4.922, 5.103, 18.956], [4.837, 1.558, 18.881], [6.584, 8.57, 22.642], [10.093, 1.59, 18.967], [3.982, 5.168, 13.305], [1.331, 1.575, 22.64], [7.509, 8.425, 18.558], [10.348, 5.772, 13.446], [7.707, 5.594, 15.764], [3.777, 5.07, 22.584], [9.023, 1.566, 22.585], [8.745, 3.676, 15.143], [9.451, 10.103, 13.633], [9.44, 7.478, 14.283], [4.734, 10.259, 16.961], [0.032, 5.214, 15.364], [0.861, 8.635, 17.404], [4.8, 3.41, 17.012], [7.081, 8.055, 15.495], [5.063, 7.109, 13.546], [10.0, 10.374, 16.971]]}, "structure_after_r2SCAN": {"cell_angstrom": [10.5, 10.5, 28.0], "elements": "Si O O Si Si Si Si O O Si Si O Si O O O O O O Si O O Si O O O O Si O Si O Si O O O O O O Si O O O Si O Si O Si Si O Si O Si Si O O Si O O O O O O O Si O Si O O O O O O O O O Hf Hf Hf O O O Hf O Hf O Hf O Hf Hf Hf O O O Hf O O Hf Hf O O Hf Hf O O O Hf O O Hf O O Hf O O O O O Hf Hf O O Hf O O Hf O O Hf Hf O O O O O O O O O O O Hf O O O Sc Nd O O O Sc O O Nd O", "tags": "0001100000110101011101100110010111110111010011111000110111100100101010101212122222122221221121121121212111221112112121221122122221112112112111221111111111", "positions_angstrom": [[0.76, 0.581, 6.051], [4.452, 4.374, 8.217], [8.65, 3.185, 6.94], [3.578, 4.033, 12.399], [9.86, 3.725, 10.581], [4.683, 7.5, 6.751], [5.706, 1.906, 6.144], [0.191, 9.733, 6.758], [2.17, 0.05, 5.399], [8.631, 1.666, 6.351], [6.398, 6.723, 10.789], [6.618, 7.499, 12.158], [9.533, 9.768, 7.9], [9.921, 3.136, 16.402], [4.379, 6.017, 6.138], [0.338, 2.54, 11.134], [1.183, 1.844, 6.977], [1.065, 9.577, 11.787], [6.408, 5.112, 11.153], [6.725, 1.719, 13.452], [5.341, 3.475, 5.879], [5.281, 9.713, 9.336], [8.345, 7.16, 15.043], [3.704, 10.429, 7.654], [3.813, 7.754, 8.107], [3.402, 0.363, 12.018], [10.549, 5.125, 11.139], [9.352, 4.511, 7.544], [2.787, 3.875, 6.24], [0.773, 2.637, 12.76], [4.206, 8.718, 5.76], [7.477, 4.342, 12.063], [10.3, 9.964, 9.312], [7.332, 3.267, 16.335], [8.418, 5.334, 12.92], [8.262, 1.382, 13.828], [7.197, 1.58, 5.601], [6.13, 0.964, 12.115], [3.14, 4.488, 9.302], [8.381, 3.389, 11.127], [8.646, 0.603, 7.594], [3.626, 4.271, 10.791], [1.56, 3.396, 7.188], [2.054, 3.38, 8.733], [4.282, 8.407, 9.513], [2.061, 3.634, 12.847], [1.133, 6.348, 10.662], [2.706, 9.41, 11.881], [2.993, 8.847, 10.371], [7.62, 7.162, 7.899], [9.89, 1.242, 5.358], [4.726, 0.668, 8.684], [4.604, 1.339, 11.623], [3.286, 8.553, 13.086], [8.622, 8.436, 7.896], [10.381, 9.108, 10.685], [7.32, 6.885, 9.463], [4.438, 1.553, 10.006], [4.417, 2.667, 12.501], [9.582, 4.357, 9.14], [0.354, 4.46, 6.909], [0.227, 7.586, 10.164], [4.675, 0.869, 5.424], [4.265, 4.461, 6.593], [9.095, 9.355, 11.576], [3.661, 10.243, 6.029], [2.164, 5.838, 9.518], [8.454, 5.859, 7.315], [1.511, 6.625, 12.217], [5.608, 1.663, 7.761], [6.899, 3.394, 13.274], [6.298, 7.531, 7.012], [5.801, 1.467, 14.723], [6.579, 1.559, 22.143], [4.904, 7.145, 10.31], [5.141, 1.558, 20.617], [6.051, 1.529, 16.682], [10.397, 5.053, 20.613], [6.253, 10.307, 20.33], [9.024, 5.052, 22.081], [3.728, 6.813, 20.138], [10.391, 1.557, 20.614], [1.862, 6.775, 16.535], [5.139, 8.559, 20.623], [3.726, 10.311, 20.135], [7.726, 10.306, 21.715], [8.986, 3.298, 20.13], [3.438, 6.806, 17.984], [7.729, 6.805, 21.715], [7.73, 3.302, 21.713], [4.986, 6.8, 16.387], [0.776, 1.301, 13.636], [3.768, 8.563, 22.095], [0.944, 4.923, 16.75], [7.586, 1.592, 18.238], [8.979, 6.808, 20.131], [3.39, 10.274, 18.025], [8.721, 10.304, 17.959], [1.327, 8.558, 22.142], [10.131, 5.118, 18.332], [2.476, 6.808, 21.72], [8.669, 3.245, 17.996], [6.262, 3.306, 20.322], [1.989, 10.278, 16.486], [7.567, 5.137, 18.099], [3.448, 3.256, 18.02], [1.013, 3.305, 20.322], [6.585, 5.054, 22.143], [0.881, 1.474, 16.773], [2.416, 5.021, 18.26], [2.334, 8.522, 18.303], [2.478, 3.305, 21.716], [4.829, 8.51, 18.467], [2.003, 3.23, 16.451], [1.006, 6.807, 20.329], [2.284, 1.536, 18.271], [1.004, 10.308, 20.329], [8.73, 6.825, 18.143], [2.474, 10.309, 21.719], [9.02, 8.558, 22.086], [9.342, 7.454, 16.342], [6.038, 8.736, 16.784], [3.769, 1.558, 22.091], [3.735, 3.304, 20.134], [6.05, 4.962, 16.743], [6.254, 6.808, 20.332], [1.333, 5.055, 22.142], [10.39, 8.558, 20.615], [5.146, 5.055, 20.618], [10.132, 3.629, 13.354], [7.266, 10.347, 16.563], [10.082, 8.557, 18.505], [8.976, 10.308, 20.128], [4.919, 5.118, 18.458], [4.825, 1.548, 18.43], [6.58, 8.557, 22.145], [10.122, 1.53, 18.431], [4.181, 5.201, 13.288], [1.327, 1.561, 22.144], [7.49, 8.397, 18.152], [10.402, 5.821, 13.182], [7.641, 5.687, 15.387], [3.773, 5.056, 22.087], [9.02, 1.552, 22.088], [8.681, 3.787, 14.732], [9.674, 10.128, 13.558], [9.412, 7.527, 13.858], [4.743, 10.245, 16.527], [-0.061, 5.344, 15.09], [0.872, 8.595, 16.892], [4.818, 3.381, 16.547], [7.021, 8.119, 15.046], [4.964, 7.243, 13.634], [9.992, 10.355, 16.381]]}, "notes_on_the_results": {"known_limit": "Where our DFT code holds a lanthanide's 4f shell in the core, it uses pslibrary's PAW files with an added f projector. That projector was set by agreement with VASP, so a repeat in VASP isn't wholly independent. "}, "run_times": ["melt and quench of 2 cells with the learned potential PET-MAD, 64 runs (154 atoms): 2,997 to 4,966 s each on 4 vCPUs (AMD EPYC, Intel Xeon).", "r²SCAN relaxation in our DFT code, 128 runs (154 atoms): 98 to 805 s each on 16 vCPUs (AMD EPYC, Intel Xeon).", "HSE06 single point in our DFT code, 4 runs (154 atoms): 372 to 585 s each on 16 vCPUs (AMD EPYC)."]}